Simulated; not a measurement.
{"formula": "YAgW2O8", "space_group": "C2/m", "property": "Bader charges", "method": {"name": "r²SCAN, with Bader's analysis of the density", "program": "our DFT code", "known_error": "In our tests on over 100 crystals, our DFT code's and VASP's mean charges of an element differed by 0.01 e in the median, and by about 0.3 e at most, in perchlorates, where our DFT code's match a calculation with all the electrons."}, "notes": ["Sites are numbered by element in the order of the structure's list, and are given only where an element's atoms differ by 0.05 e or more.", "A Bader charge is not an oxidation state: in a salt it's usually smaller, and in an alloy it also counts how the atoms share the space.", "Our own script averages the atoms' charges, and gives any maximum of the density on a bond between two like atoms of a non-metal or metalloid to those atoms.", "The values leave out spin–orbit coupling.", "The remaining notes are on the crystal's structure and ground state.", "r²SCAN puts Cu's and Ag's filled d levels too high, so such a compound's gap is typically 0.8 to 1.5 eV too narrow, and can close."], "caution": "The crystal's structure or ground state is in some doubt; see the notes after the results.", "values": {"mean_charges_e": {"Ag": 0.75, "Y": 2.35, "W": 3.07, "O": -1.16}, "charges_of_unlike_sites_e": {"O1": -1.18, "O2": -1.24, "O3": -1.09, "O4": -1.09, "O5": -1.23}, "mean_basin_volumes_Å3": {"Ag": 18.8, "Y": 12.0, "W": 9.0, "O": 12.9}}, "structure": {"cell": {"a": 9.884, "b": 10.733, "c": 7.217, "beta": 127.24}, "sites": [["Ag", "4i", 0.1841, 0, 0.5166], ["Y", "4g", 0, 0.1941, 0], ["W", "4h", 0, 0.3334, 0.5], ["W", "4i", 0.2933, 0, 0.0301], ["O", "4i", 0.0596, 0, 0.8672], ["O", "4i", 0.4782, 0, 0.662], ["O", "8j", 0.0485, 0.2337, 0.3524], ["O", "8j", 0.1713, 0.3705, 0.0891], ["O", "8j", 0.2254, 0.3754, 0.7538]], "relaxed_in": "r²SCAN", "starting_structure": "a calculated one from the Materials Cloud three-dimensional crystals database, as copied in the data set Massive Atomic Diversity"}, "ground_state": {"method": "r²SCAN", "program": "our DFT code", "energy_above_hull_meV_per_atom": 0, "magnetic_order": "none"}, "notes_on_the_results": {"notes": ["The remaining notes are on the crystal's structure and ground state.", "Learned potentials relaxed some other structures of this formula and put them higher, and DFT didn't calculate them, so one may still be lower."]}, "run_times": {"this_property": ["Our DFT code, r²SCAN single point with Bader charges (24 atoms, 5×5×5 k-mesh): 13 s on 16 vCPUs (AMD EPYC)."]}}